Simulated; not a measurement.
{"formula": "Ge2SeS3", "space_group": "Cm", "property": "lattice thermal conductivity", "of": {"temperature_K": 600}, "method": {"name": "the phonons' Boltzmann equation by relaxation times, with three-phonon and isotope scattering, and wave-like tunnelling between branches, on forces from r²SCAN+rVV10", "program": "The DFT code and phono3py 4.13, with our own scripts for the force constants", "known_error": "In our tests near 300 K, some in PBEsol, crystals that were too anharmonic for this method or had imaginary modes came out at 0.3 to 4 times the measured value."}, "notes": ["Se and S are ordered here on sites with like surroundings, over which a real sample may mix them at random. The conductivity is the ordered model's. Scattering by disorder is left out, so the disordered alloy's may be several times lower, above all where it mixes unlike masses.", "An element's sites are numbered in the order in which the structure lists them.", "Wavevectors q are in the reciprocal axes of the conventional cell.", "The remaining notes are on the crystal's structure and ground state.", "The gap in r²SCAN+rVV10 is typically 20 to 30% too narrow, by our tests."], "caution": "Some of these results are doubtful; see the notes after them.", "structure": {"cell": {"a": 10.684, "b": 5.924, "c": 6.087, "beta": 123.72}, "sites": [["Ge", "4b", 0, 0.2481, 0], ["Se", "2a", 0.367, 0, 0.6424], ["S", "2a", 0.1325, 0, 0.9321], ["S", "2a", 0.6237, 0, 0.3258], ["S", "2a", 0.8732, 0, 0.0813]], "relaxed_in": "r²SCAN+rVV10", "starting_structure": "a calculated one from the Open Quantum Materials Database"}, "values": {"conductivity_W_per_m_K": null}, "ground_state": {"method": "r²SCAN+rVV10", "program": "dft", "energy_above_hull_meV_per_atom": 42, "magnetic_order": "none"}, "notes_on_the_results": {"notes": ["The conductivity isn't settled, since the fitted force constants give imaginary phonons, among them one of 3i cm⁻¹ at q = (1/6, 0, −1/6) (in the Brillouin zone of Cm), moving the atoms mostly along b, with 45% of its kinetic energy on Ge, 30% on S (10% on S3) and 25% on Se, which may be the fit's error or a real instability.", "With the imaginary modes simply left out, phono3py gives 2.7 W/(m K) at 600 K, as a mean over directions, with principal values from 0.43 to 7.0. That is by relaxation times and tunnelling, and without four-phonon scattering. It may be far off, and counts as no value. In our test in DFT, five real crystals with modes of up to 110i cm⁻¹ came out at 0.3 to 1.9 times their measured conductivities.", "In its harmonic spectrum, by frozen waves, a mode at Γ or on the zone's boundary is too soft, beside the calculation's noise, to be sure of its frequency or that it's real."]}, "run_times": {"this_property": ["Drawing of randomly displaced supercells: 1 s on 4 vCPUs (AMD EPYC).", "r²SCAN+rVV10 single point, 84 runs: from 6 s (30 atoms, 2×2×2 k-mesh) to 21 s (30 atoms, 16 k-points) on 16 vCPUs (AMD EPYC), summing to 13 min.", "r²SCAN+rVV10 single point, 164 runs: from 9 s (18 atoms, 12 k-points) to 24 s (24 atoms, 12 k-points) on 4 vCPUs (AMD EPYC), summing to 44 min.", "r²SCAN DFPT permittivity and Born charges with their ground state (6 atoms, 120 k-points, further k-points of its own for the field's response): 11 s on 16 vCPUs (AMD EPYC).", "phono3py, harmonic phonons, after a fit of force constants to given forces (6 atoms, 2,002 q-points): 48 s on 16 vCPUs (Intel Xeon).", "phono3py, phonon Boltzmann transport by relaxation times with three-phonon scattering, after a fit of force constants to given forces (6 atoms, 2,002 q-points): 3.7 min on 16 vCPUs (Intel Xeon).", "Together these used 7.8 vCPU-hours."]}}